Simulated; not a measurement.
{"formula": "Sc5Co4Ag", "space_group": "P4/mmm", "property": "magnetic ground state among collinear orders", "method": {"name": "r²SCAN", "program": "dft", "known_error": "On metals of V to Ni other than oxides and halides in our tests, it told rightly whether a magnet has a net moment or is an antiferromagnet in 82 of 96, made strong magnets' net moments 14% too large on average, and gave moments to 13 of 22 that have no magnetic order. Its competing phases and elements may have used one too. Put on one zero, their energies agreed within 0.13 meV per atom in nine of ten, but about one magnetic run in fifty ended in another state."}, "notes": ["The moments are spins alone, and a site's is that within a sphere whose radius is about 0.4 of its atom's shortest bond.", "A label such as Sc1 counts that element's sites, in the structure's order.", "r²SCAN puts the magnetic metals Cr, Fe and Co too low in energy beside many of their compounds, so one that has been made can seem unstable, most of all where that element is among its competing phases.", "Plain r²SCAN's moments in the antiferromagnetic metals that we tested were about right where the measured ones are large, but 1 to 2 μB too high where those are about 2 μB or less. Plain r²SCAN also gives moments, small or large, to many metals that have no magnetic order."], "caution": "Some of these results are doubtful; see the notes after them.", "structure": {"cell": {"a": 3.161, "c": 16.45}, "sites": [["Sc", "1a", 0, 0, 0], ["Sc", "2g", 0, 0, 0.1895], ["Sc", "2g", 0, 0, 0.3783], ["Co", "2h", 0.5, 0.5, 0.0956], ["Co", "2h", 0.5, 0.5, 0.2888], ["Ag", "1d", 0.5, 0.5, 0.5]], "relaxed_in": "r²SCAN", "starting_structure": "a calculated one from the Open Quantum Materials Database"}, "values": {"magnetic_order": "antiferromagnetic", "kind_of_order_is_decided_in_this_method": true, "net_moment_μB_per_formula_unit": 0.0, "site_moments_μB": {"Sc1": [0.4, -0.4], "Sc2": [0.36, -0.36], "Sc3": [0.24, -0.24], "Co1": [1.17, -1.17], "Co2": [1.26, -1.26]}, "list_of_orders": [{"order": "the ground state's order (spins opposed in none of the Co1–Co1 pairs at 3.13 Å, none of the Co1–Co2 pairs at 3.16 Å and all of the Co2–Co2 pairs at 6.82 Å)", "energy_meV_per_magnetic_atom": -8.4}, {"order": "parallel spins", "energy_meV_per_magnetic_atom": 0}, {"order": "spins opposed in all of the Co1–Co1 pairs at 3.13 Å, none of the Co1–Co2 pairs at 3.16 Å and none of the Co2–Co2 pairs at 6.82 Å", "energy_meV_per_magnetic_atom": 5.5}]}, "ground_state": {"method": "r²SCAN", "program": "dft", "energy_above_hull_meV_per_atom": 2}, "notes_on_the_results": {"notes": ["By their coarse meshes of k-points, the list's energies can be several meV off.", "Spins are parallel out to 6.32 Å, and opposed in all of the Co2–Co2 pairs at 6.95 Å and in none of the Co1–Co1 pairs at 7.06 Å.", "This is the lowest state found from 27 collinear starts. The list's distances and energies, per Co, are from rougher runs with fewer k-points, on the structure relaxed from parallel spins. With the two compared states relaxed and with the full k-points, this state lies 11.8 meV per Co below parallel spins. The list leaves out further states, from +6.2 up."]}}